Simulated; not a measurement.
{"formula": "Ge7Si9", "space_group": "Pm", "property": "Bader charges", "method": {"name": "r²SCAN, with Bader's analysis of the density", "program": "our DFT code", "known_error": "In our tests on over 100 crystals, our DFT code's and VASP's mean charges of an element differed by 0.01 e in the median, and by about 0.3 e at most, in perchlorates, where our DFT code's match a calculation with all the electrons."}, "notes": ["Sites are numbered by element in the order of the structure's list, and are given only where an element's atoms differ by 0.05 e or more.", "A Bader charge is not an oxidation state: in a salt it's usually smaller, and in an alloy it also counts how the atoms share the space.", "Our own script averages the atoms' charges, and gives any maximum of the density on a bond between two like atoms of a non-metal or metalloid to those atoms."], "values": {"mean_charges_e": {"Ge": -0.21, "Si": 0.16}, "charges_of_unlike_sites_e": {"Ge1": -0.27, "Ge2": -0.27, "Ge3": -0.19, "Ge4": -0.1, "Ge5": -0.27, "Ge6": -0.19, "Ge7": -0.09, "Ge8": -0.28, "Ge9": -0.18, "Ge10": -0.19, "Ge11": -0.27, "Ge12": -0.28, "Ge13": -0.18, "Ge14": -0.18, "Si1": 0.37, "Si2": 0.18, "Si3": 0.09, "Si4": 0.26, "Si5": 0.16, "Si6": 0.03, "Si7": 0.01, "Si8": 0.18, "Si9": 0.11, "Si10": 0.26, "Si11": 0.27, "Si12": 0.1, "Si13": 0.08, "Si14": 0.01, "Si15": 0.28, "Si16": 0.17, "Si17": 0.27, "Si18": 0.1}, "mean_basin_volumes_Å3": {"Ge": 22.8, "Si": 19.9}}, "structure": {"cell": {"a": 11.069, "b": 3.915, "c": 15.656, "beta": 90}, "sites": [["Ge", "1a", 0, 0, 0], ["Ge", "1a", 0.0033, 0, 0.4967], ["Ge", "1a", 0.0076, 0, 0.2487], ["Ge", "1a", 0.1261, 0, 0.6267], ["Ge", "1a", 0.1308, 0, 0.8733], ["Ge", "1a", 0.4998, 0, 0.4986], ["Ge", "1a", 0.6266, 0, 0.6267], ["Ge", "1a", 0.6306, 0, 0.3724], ["Ge", "1b", 0.253, 0.5, 0.1226], ["Ge", "1b", 0.2568, 0.5, 0.6262], ["Ge", "1b", 0.3813, 0.5, 0.2502], ["Ge", "1b", 0.3837, 0.5, 0.9964], ["Ge", "1b", 0.7574, 0.5, 0.625], ["Ge", "1b", 0.8768, 0.5, 0.2483], ["Si", "1a", 0.1286, 0, 0.1228], ["Si", "1a", 0.1329, 0, 0.3737], ["Si", "1a", 0.5038, 0, 0.7532], ["Si", "1a", 0.5066, 0, 0.2467], ["Si", "1a", 0.5094, 0, 0.9981], ["Si", "1a", 0.6292, 0, 0.123], ["Si", "1a", 0.6314, 0, 0.8745], ["Si", "1a", 1.0005, 0, 0.7511], ["Si", "1b", 0.2536, 0.5, 0.3751], ["Si", "1b", 0.2565, 0.5, 0.8725], ["Si", "1b", 0.3753, 0.5, 0.4983], ["Si", "1b", 0.3824, 0.5, 0.7516], ["Si", "1b", 0.751, 0.5, 0.1225], ["Si", "1b", 0.7534, 0.5, 0.874], ["Si", "1b", 0.7551, 0.5, 0.3749], ["Si", "1b", 0.8739, 0.5, 0.9989], ["Si", "1b", 0.8781, 0.5, 0.4972], ["Si", "1b", 0.8799, 0.5, 0.7521]], "relaxed_in": "r²SCAN", "starting_structure": "a calculated one from the Open Quantum Materials Database"}, "ground_state": {"method": "r²SCAN", "program": "our DFT code", "energy_above_hull_meV_per_atom": 9, "magnetic_order": "none"}, "notes_on_the_results": {"notes": ["The remaining notes are on the crystal's structure and ground state.", "At its size, the gap in r²SCAN is typically 20 to 40% too narrow, by our tests, and can be under half the real one."]}, "run_times": {"this_property": ["Our DFT code, r²SCAN single point with Bader charges (32 atoms, 60 k-points): 32 s on 16 vCPUs (AMD EPYC)."]}}